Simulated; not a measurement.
{"formula": "C36H26N8", "space_group": "P-1", "property": "effective masses", "method": {"name": "r²SCAN+rVV10 without spin–orbit coupling or phonons, as the bare bands' conductivity masses, averaged over each edge's carriers at 300 K", "program": "The DFT code and BoltzTraP2 26.3.1", "known_error": "We have no test on crystals of molecules, whose masses depend strongly on the functional, and whose real carriers often hop as small polarons."}, "notes": ["A carrier's mass is the harmonic mean over directions.", "The distance to the next band is the least at one k-point, among the states within 0.1 eV of the edge.", "Coordinates of k are in the reciprocal axes of the conventional cell."], "caution": "The crystal's structure or ground state is in some doubt; see the notes after the results.", "values": {"electron_mass_mₑ": 1.9, "electron_masses_by_direction_mₑ": {"at 6° from [110]": 0.95, "at 17° from [1−10]": 2.1, "normal to the ab plane": 31}, "electron_density_of_states_mass_mₑ": 2.2, "effective_density_of_conduction_states_at_300_K_per_cm3": 8.1e+19, "conduction_bottom_at": "zone-boundary point k = (0.5, −0.5, 0.5)", "distance_to_the_next_conduction_band_eV": 0.87, "hole_mass_mₑ": 1.2, "hole_masses_by_direction_mₑ": {"at 10° from [110]": 0.47, "at 13° from [1−10]": 3.1, "at 3° from the normal to the ab plane": 17}, "hole_density_of_states_mass_mₑ": 1.8, "effective_density_of_valence_states_at_300_K_per_cm3": 6.2e+19, "valence_top_at": "zone-boundary point k = (0, 0, 0.5)", "distance_to_the_next_valence_band_eV": 0.4}, "structure": {"cell": {"a": 5.621, "b": 8.481, "c": 14.342, "alpha": 103.97, "beta": 91.34, "gamma": 95.3}, "sites": [["C", "2i", -0.0003, 0.0217, 0.2882], ["C", "2i", 0.0078, 0.8718, 0.0918], ["C", "2i", 0.0173, 0.8966, 0.61], ["C", "2i", 0.0773, 0.3101, 0.5358], ["C", "2i", 0.1417, 0.2346, 0.4425], ["C", "2i", 0.1776, 0.1734, 0.8541], ["C", "2i", 0.1822, 0.0989, 0.757], ["C", "2i", 0.1879, 0.0648, 0.2336], ["C", "2i", 0.1906, 0.9901, 0.1362], ["C", "2i", 0.2168, 0.5649, 0.6593], ["C", "2i", 0.2433, 0.8638, 0.4743], ["C", "2i", 0.3023, 0.5472, 0.1839], ["C", "2i", 0.3248, 0.6507, 0.8346], ["C", "2i", 0.3431, 0.4481, 0.0946], ["C", "2i", 0.3668, 0.5518, 0.7448], ["C", "2i", 0.3989, 0.4403, 0.4968], ["C", "2i", 0.4478, 0.5471, 0.2637], ["C", "2i", 0.4693, 0.6504, 0.9145], ["H", "2i", 0.0092, 0.8152, 0.0155], ["H", "2i", 0.027, 0.5543, 0.6744], ["H", "2i", 0.157, 0.6246, 0.1924], ["H", "2i", 0.1798, 0.7286, 0.8416], ["H", "2i", 0.2311, 0.4489, 0.0321], ["H", "2i", 0.2643, 0.6842, 0.6452], ["H", "2i", 0.3193, 0.2674, 0.8868], ["H", "2i", 0.327, 0.1325, 0.715], ["H", "2i", 0.3296, 0.1577, 0.2673], ["H", "2i", 0.336, 0.0259, 0.0949], ["H", "2i", 0.4002, 0.9085, 0.4416], ["H", "2i", 0.4103, 0.6229, 0.3328], ["H", "2i", 0.4349, 0.727, 0.9842], ["N", "2i", 0.1116, 0.7338, 0.4198], ["N", "2i", 0.2077, 0.9435, 0.5643], ["N", "2i", 0.2416, 0.4424, 0.5699], ["N", "2i", 0.344, 0.3178, 0.4204]], "relaxed_in": "r²SCAN+rVV10", "starting_structure": "a measured one from the Crystallography Open Database"}, "ground_state": {"method": "r²SCAN+rVV10", "program": "dft", "energy_above_hull_meV_per_atom": 199, "magnetic_order": "none"}, "notes_on_the_results": {"notes": ["The remaining notes are on the crystal's structure and ground state.", "In our tests on crystals of molecules, so narrow a gap in r²SCAN+rVV10 was typically 25 to 40% narrower than HSE06's, which may itself be too narrow."]}, "run_times": {"this_property": ["r²SCAN+rVV10 single point with band energies, 5 runs (70 atoms, 24 k-points): from 41 s (bands at 55 k-points) to 2.4 min (bands at 292 k-points) on 16 vCPUs (Intel Xeon), summing to 7.3 min.", "BoltzTraP2, band interpolation and Boltzmann transport (70 atoms, 3 bands, 571 irreducible k-points): 4 s on 4 vCPUs (Intel Xeon).", "Together these used 2.0 vCPU-hours."]}}